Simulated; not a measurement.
{"formula": "Ca2Rh4GeSb3", "space_group": "P-4m2", "property": "relaxed structure and formation energy", "method": {"name": "r²SCAN", "program": "dft", "known_error": "On compounds other than oxides and halides in our tests, it missed measured formation enthalpies by 0.06 eV per atom and volumes by 1.6% on average. Its competing phases and elements may have used any of our builds. Put on one zero, their energies agreed within 0.13 meV per atom in nine of ten, but about one magnetic run in fifty ended in another state."}, "notes": ["A learned potential took the relaxation's first steps, and DFT finished it. No distortion of lower symmetry was looked for, except any that an order of spins or orbitals brings, so the crystal may be unstable against one.", "The values with spin–orbit coupling rest on a further run, with no atom moved. All the others leave it out.", "The hull is built from a list of measured and predicted phases of these elements, in the same method. Most of those were relaxed by a learned potential and then loosely by DFT, which in a few left the potential's cell as it was.", "In our tests the cohesive energies of 22 transition metals missed by 0.4 eV per atom on average, and a compound carries its elements' errors in proportion.", "The states at the Fermi level are averaged over about 0.1 eV.", "A label such as Rh1 counts that element's sites, in the structure's order.", "Our list of phases has no other structure of this formula, so none was compared."], "values": {"formation_energy_eV_per_atom": -0.745, "energy_above_hull_meV_per_atom": 57, "cohesive_energy_eV_per_atom": 4.49, "band_gap_eV": 0.0, "states_at_fermi_level_per_eV_per_atom": 0.46, "unenhanced_sommerfeld_coefficient_mJ_per_K2_per_mol_of_atoms": 1.09, "density_g_per_cm3": 7.6, "volume_Å3_per_atom": 20.32, "magnetic_order": "none", "formation_energy_with_spin_orbit_eV_per_atom": -0.74, "band_gap_with_spin_orbit_eV": 0.0, "states_at_fermi_level_with_spin_orbit_per_eV_per_atom": 0.46, "dimensions_of_bonding": 3, "is_polar": false, "nearest_neighbours_Å": {"Rh–Ge": 2.55, "Rh–Sb": 2.55, "Ca–Rh": 3.32}, "neighbours": {"Ca": "8 Rh (4 at 3.32 and 4 at 3.53 Å), 6 Sb (4 at 3.34 and 2 at 3.39 Å) and 2 Ge at 3.39 Å", "Rh1 and Rh2": "4 Sb at 2.62 Å, 4 Rh at 3.07 Å and 4 Ca at 3.53 Å", "Rh3": "2 Ge at 2.55 Å, 3 Sb (2 at 2.55 and 1 at 2.58 Å) and 4 Ca at 3.32 Å", "Ge": "4 Rh at 2.55 Å, 4 Sb at 3.07 Å and 4 Ca at 3.39 Å [distorted cuboctahedron]", "Sb1": "4 Rh at 2.55 Å, 4 Ge at 3.07 Å and 4 Ca at 3.39 Å [distorted cuboctahedron]", "Sb2": "5 Rh (1 at 2.58 and 4 at 2.62 Å) and 4 Ca at 3.34 Å"}, "lowest_mixture_of_other_formulas": [{"formula": "Ca4Rh7Sb6", "space_group": "Im-3m", "share_of_atoms": 0.637, "formation_energy_eV_per_atom": -0.829, "structure_is_from": "Alexandria"}, {"formula": "CaRh2Ge2", "space_group": "I4/mmm", "share_of_atoms": 0.25, "formation_energy_eV_per_atom": -0.867, "structure_is_from": "the Materials Project"}, {"formula": "RhSb2", "space_group": "P2_1/c", "share_of_atoms": 0.113, "formation_energy_eV_per_atom": -0.505, "structure_is_from": "the Materials Project"}], "energy_above_that_mixture_meV_per_atom": 57}, "structure": {"cell": {"a": 4.345, "c": 10.765}, "sites": [["Ca", "2g", 0, 0.5, 0.2581], ["Rh", "1a", 0, 0, 0], ["Rh", "1b", 0.5, 0.5, 0], ["Rh", "2g", 0, 0.5, 0.624], ["Ge", "1c", 0.5, 0.5, 0.5], ["Sb", "1d", 0, 0, 0.5], ["Sb", "2g", 0, 0.5, 0.8637]], "relaxed_in": "r²SCAN", "before_relaxation": {"source": "a calculated one from the Alexandria database", "space_group": "P-4m2", "cell": {"a": 4.368, "c": 10.88}, "sites": [["Ca", "2g", 0, 0.5, 0.258], ["Rh", "1a", 0, 0, 0], ["Rh", "1b", 0.5, 0.5, 0], ["Rh", "2g", 0, 0.5, 0.6253], ["Ge", "1c", 0.5, 0.5, 0.5], ["Sb", "1d", 0, 0, 0.5], ["Sb", "2g", 0, 0.5, 0.8635]]}}, "notes_on_the_results": {"notes": ["The formation energy is relative to fcc Ca, fcc Rh, diamond Ge and rhombohedral Sb.", "No lower state came from starting with parallel or opposed spins."]}, "run_times": {"relaxation_and_ground_state": ["The learned potential PET-MAD, first guess at the structure, which DFT may not use (10 atoms): 13 s on 4 vCPUs (AMD EPYC).", "r²SCAN single point, 9 runs (10 atoms): from 13 s (192 k-points, light settings) to 36 s (192 k-points, spin-polarised, light settings) on 4 vCPUs (AMD EPYC), summing to 3.8 min.", "r²SCAN single point, 3 runs (20 atoms, spin-polarised, light settings): from 23 s (98 k-points) to 54 s (128 k-points) on 16 vCPUs, summing to 1.7 min.", "r²SCAN relaxation (10 atoms, 196 k-points, 5 steps): 12 s on 16 vCPUs (AMD EPYC).", "r²SCAN single point with band energies (10 atoms, 256 k-points, bands at 121 k-points): 18 s on 16 vCPUs (AMD EPYC).", "r²SCAN single point with density of states (10 atoms, 147 k-points, 1,176-point k-mesh for the density of states): 16 s on 16 vCPUs (AMD EPYC).", "r²SCAN+SOC single point with density of states (10 atoms, 147 k-points, 1,176-point k-mesh for the density of states): 69 s on 16 vCPUs (Intel Xeon).", "Together these used 74 vCPU-minutes."]}}